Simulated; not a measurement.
{"formula": "Cu2HgO4", "space_group": "I4_1/amd", "property": "surface energy and band edges", "of": {"face": "(1 0 3)", "terminations": ["2 O, with O at 0.09 Å beneath it as cut", "Cu, with 2 O at 0.65 Å beneath it as cut"]}, "method": {"name": "r²SCAN on a slab", "program": "dft"}, "notes": ["The cut breaks 3.6 Cu–O (1.83 Å) and 3.6 Hg–O (2.24 Å) bonds per nm², for the two new faces together.", "The slab's two sides differ, so its energy and stress are their means, and any pair of numbers is in the order of the terminations.", "The slab is bare and stoichiometric. A learned potential (PET-OMat) chose its cut.", "The values leave out spin–orbit coupling.", "The remaining notes are on the crystal's structure and ground state.", "r²SCAN binds monovalent Cu in oxides too weakly against divalent Cu and the metal, by about 0.1 eV for each Cu atom in our test against measurement. So it makes Cu₂O unstable against CuO and Cu, though the real one is stable.", "In our tests on oxides and fluorides of Cu or Ag that is beyond divalent, the gap in r²SCAN was typically 45 to 65% narrower than HSE06's, which may itself be too wide."], "caution": "Some of these results are doubtful; see the notes after them.", "values": {"mean_surface_energy_J_per_m2": null, "ionisation_energy_eV": null, "electron_affinity_eV": null}, "structure": {"origin_choice": 2, "cell": {"a": 5.452, "c": 11.724}, "sites": [["Cu", "8c", 0, 0, 0], ["Hg", "4b", 0, 0.25, 0.375], ["O", "16h", 0, 0.0283, 0.7651]], "relaxed_in": "r²SCAN", "starting_structure": "a guess, made by putting other elements into another crystal's structure, and relaxing or resizing it with learned potentials", "slab": {"atoms": 168, "thickness_A": 19.1, "surface_cell": {"a": 10.42, "b": 10.9, "gamma": 74.8}}}, "ground_state": {"method": "r²SCAN", "program": "dft", "energy_above_hull_meV_per_atom": 40, "magnetic_order": "none"}, "notes_on_the_results": {"notes": ["As cut, the slab has an electric field inside, from a polar cut or from charge that passes between its sides, and it wasn't relaxed. Another termination of this face needn't have one. Such a field tilts a slab's levels, and makes its energy depend on its thickness. So its figures are unreliable, and none is given as a value.", "The remaining notes are on the crystal's structure and ground state.", "Another structure of this formula, one built by analogy with a form of Cu₂CdO₄, in space group I4_1/a, lies 40 meV per atom below the crystal."], "on_the_method": {"known_error": "None applies, since it gives no value."}}, "run_times": {"this_property": ["The learned potential PET-OMat, first guess at the structure, which DFT may not use (14 atoms): 8 s on 4 vCPUs (AMD EPYC).", "The learned potential PET-OMat, screening and relaxations of candidate slabs, 3 runs (at most 128 atoms): from 1.9 min (1 face) to 10 min (12 faces) on 16 vCPUs (AMD EPYC), summing to 14 min.", "r²SCAN single point, 25 runs: from 16 s (28 atoms, 96 k-points) to 15 min (168 atoms, 30 k-points, cell with vacuum) on 16 vCPUs (AMD EPYC), summing to 97 min.", "r²SCAN single point (14 atoms, 192 k-points): 30 s on 4 vCPUs (AMD EPYC).", "r²SCAN relaxation in a fixed cell, 13 runs (cell with vacuum): from 49 s (56 atoms, 9 k-points, 6 steps) to 17 min (168 atoms, 16 k-points, 10 steps) on 16 vCPUs (AMD EPYC), summing to 62 min.", "r²SCAN single point with band energies, 2 runs (cell with vacuum): 2.1 min (84 atoms, 16 k-points, bands at 16 k-points) and 5.4 min (168 atoms, 9 k-points, bands at 14 k-points) on 16 vCPUs (AMD EPYC).", "r²SCAN single point with band energies, 2 runs (14 atoms, bands at 1 k-point): 7 s (75 k-points) and 9 s (147 k-points) on 4 vCPUs (AMD EPYC).", "HSE06 single point with band energies (14 atoms, 75 k-points, bands at 3 k-points): 20 s on 16 vCPUs (AMD EPYC).", "HSE06 single point, 3 runs (cell with vacuum): from 3.3 min (56 atoms, 9 k-points) to 14 min (70 atoms, 8 k-points) on 16 vCPUs (AMD EPYC), summing to 29 min.", "Together these used 56 vCPU-hours.", "These runs were for 6 cuts of its faces together."]}}